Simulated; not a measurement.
{"formula": "BaBiBS4", "space_group": "C2/m", "property": "point defect", "of": {"defect": "Ho on Bi's site"}, "method": {"name": "r²SCAN supercell at one k-point, searched from several starting structures in PBEsol, corrected for its size, and set against HSE06's band edges, with the 4f electrons of Ho held in the core, as many as Ho³⁺ has", "program": "VASP 6.6.1, with our DFT code for the band edges and the permittivity, and pydefect 0.10.1 for the correction", "known_error": "This sort of defect wasn't checked systematically, but donors' levels deeper than 0.1 eV were 0.4 eV from measured ones on average, and anion vacancies' 0.6 eV; any level at which the 4f shell of Ho gains or loses an electron is missing, and so is any charge that needs one; formation energies were 0.5 eV off for Schottky and Frenkel pairs, nearly all in halides, and a like calculation of neutral oxygen vacancies was 0.8 eV off."}, "notes": ["Charges from +2 to −2 were calculated, in a supercell of 56 atoms whose images lie 9.9 Å apart. There, at one mean-value k-point, away from Γ, VASP relaxed 18 defect structures with PBEsol, and then, with r²SCAN, the best at each charge that the defect held. A relaxation stops, often at its first step in the second functional, once it is predicted to gain under 4 meV more in the first or 8 meV in the second, and that gain is counted. One that runs out of steps may have up to 50 meV left. The size correction (after Kumagai and Oba) uses a static permittivity taken as 8 to over 200 by axis. In our DFT code's perturbation theory with r²SCAN a polar vibration is too near zero in frequency to fix the permittivity, and that vibration is taken as real and very soft.", "The 4f electrons of Ho are held in the core, so any band edge, level or trapping that they would bring is left out.", "The remaining notes are on the crystal's structure and ground state.", "Without spin–orbit coupling, the gap in r²SCAN of a compound of Pb, Bi or Po can be far wider than the real one, as it is in PbTe and Bi₂Te₃.", "With spin–orbit coupling a gap in r²SCAN is usually too narrow, so it needn't be nearer the real one than the gap without."], "caution": "Some of these results are doubtful; see the notes after them.", "values": {"host_band_gap_eV": 2.79, "stable_charges": [2, 0], "further_charges_may_be_stable": true, "transition_levels": [{"charges": "+2/0", "above_valence_band_eV": 0.94, "below_conduction_band_eV": 1.85}], "formation_energy_with_fermi_level_at_valence_band_top_eV": {"+2": -1.43, "0": 0.45}, "formation_energy_with_fermi_level_in_mid_gap_eV": 0.45, "growth_for_these_energies": {"favours_the_defect": "most", "chemical_potentials_from_elements_at_0_K_eV": {"Ho": -5.0, "Bi": 0.0}, "in_equilibrium_with": ["solid BaB₂S₄ from the Materials Project", "solid BaHo₂S₄ from the Materials Project"]}}, "structure": {"cell": {"a": 15.173, "b": 6.269, "c": 7.676, "beta": 101.29}, "sites": [["Ba", "4i", 0.1805, 0, 0.1905], ["Bi", "4i", 0.4515, 0, 0.2419], ["B", "4i", 0.1041, 0, 0.656], ["S", "4i", 0.0348, 0, 0.82], ["S", "4i", 0.3397, 0, 0.9546], ["S", "8j", 0.1395, 0.2477, 0.5708]], "relaxed_in": "r²SCAN", "starting_structure": "a measured one from the Crystallography Open Database"}, "ground_state": {"method": "r²SCAN", "program": "our DFT code", "energy_above_hull_meV_per_atom": 0, "magnetic_order": "none"}, "notes_on_the_results": {"notes": ["Aligned by the mean electrostatic potential, HSE06's valence-band top lies 0.34 eV below r²SCAN's, and its conduction-band bottom 0.11 eV above r²SCAN's, whose gap is 2.34 eV with the supercell's settings. These values leave out spin–orbit coupling, which narrows the ground state's gap by 0.31 eV. Unless it is said below, a deep level stays put while those edges move, so its depth changes by that edge's shift.", "The level (+2/0) takes more than one electron at once, but there the charge +1 lies 0.02 eV higher with its hole self-trapped (and its self-interaction taken out), so near that a negative U isn't shown.", "At a charge of 0, it has 5 S at 2.61 to 2.92 Å, where Bi had 3 S at 2.51 to 2.69 Å, and lies 0.3 Å off the site. At a charge of −1, with one unpaired electron and 65% of the atoms' spin on one Bi, it has 8 S at 2.67 to 3.17 Å, where Bi had 5 S at 2.51 to 3.18 Å, and lies 0.4 Å off the site, and one S atom has moved 0.7 Å towards the defect's site. At a charge of +2, it has 7 S at 2.71 to 2.95 Å and 1 B at 3.20 Å, where Bi had 3 S at 2.51 to 2.69 Å and 1 B at 3.38 Å, and lies 0.9 Å off the site, and 2 S atoms have moved 0.9 to 1.1 Å off their sites, and two S have formed a bond of 2.09 Å.", "The following capture's numbers are only for information, and aren't settled, since one of its two states is never stable. At a charge of +1 the defect can capture an electron from the conduction-band bottom, which frees 1.87 eV. The atoms then move, by 7.6 amu^½ Å in mass-weighted distance, and give 0.72 eV to phonons, so the emission peaks at 1.15 eV. Of that relaxation, 0.32 eV is the correction for the cell's size, mostly for the ions' polarisation beyond it. The motion and its forces are only those within the cell. By the forces that set off that motion, the phonons' mean energy is 37 meV, and so the Huang–Rhys factor is 19. That makes the band 0.38 eV wide at half its height in the cold, and 0.49 eV at 300 K. The two states' parabolas cross 0.46 eV up, which is the classical barrier to capture without light. Any error in HSE06's gap passes into these energies. This capture is at the level (+1/0), 0.92 eV above the valence-band top and 1.87 eV below the conduction-band bottom. That isn't among the levels above, since the state at a charge of +1 misses being stable by 0.02 eV where it comes nearest. In that state the hole traps itself. 29% of its orbital is on one S, with 55% in all on three more S, up to 6.2 Å away. The first S's bond to B, of 1.79 Å, hardly changes, its bond to Bi, of 2.90 Å, lengthens by 0.43 Å, and its 2 bonds to Ba, of 3.32 Å, change by between −0.04 and +0.07 Å. The S moves 0.20 Å relative to those neighbours.", "These further numbers aren't settled. A state at a charge of −2 isn't counted, since a carrier is too loosely held for this method to be trusted on its energy. If it is counted, then by r²SCAN's own states, at +2, +1, 0, −1 and −2, without the trapped one, (−1/−2) lies 0.13 eV below the conduction-band bottom. A carrier in a wide orbital is counted from its band edge there, and moves with it from r²SCAN to HSE06. The energy of so spread an electron depends on the cell. At its one k-point, the perfect crystal's lowest empty level lies 0.03 eV above the conduction-band bottom.", "At a charge of −1, but for the move of the conduction-band bottom to HSE06's, electrons are bound hardly more deeply than in the perfect crystal, if at all, and may lie on the host. So that charge isn't counted. Whether a charge more negative than 0 is stable isn't known, since that turns on an energy that this method can't give.", "These numbers aren't settled, and are only for information. With the Fermi level at the valence-band top, the formation energy came out at 2.90 eV at a charge of −1. Counted from the valence-band top, the runs put the level (0/−1) at 2.45 eV.", "With the Fermi level at the valence-band top, the formation energy is −0.47 eV at a charge of +1. By these runs that charge is never stable.", "With the Fermi level less than 0.71 eV above the valence-band top its energy is below zero, so it would form until it had pushed the Fermi level back.", "By this method, but for the move of the valence-band top to HSE06's, the last hole at a charge of +2 is bound hardly more deeply, if at all, than one that traps itself in the perfect crystal, which gains 0.67 eV with its self-interaction avoided. So it may belong or pass to the host, and that charge may not be stable. An electron that might trap itself beside it wasn't sought. This Ho has no valence electron left to give once the defect's charge is 0, so at +2 the further holes are on the host's atoms. Only the nearest neighbours are listed, so longer bonds may be left out. In such a compound of Bi, HSE06's gap may be too wide as well as too narrow, and the levels' depths err with it. The edges' error also passes into the formation energies of charged states, and of those with a shallow or localised carrier."]}, "run_times": {"this_property": ["Our DFT code, r²SCAN single point (14 atoms, 30 k-points): 9 s on 4 vCPUs (AMD EPYC).", "Our DFT code, HSE06 single point with band energies (14 atoms, 30 k-points, bands at 5 k-points): 3.0 min on 16 vCPUs (AMD EPYC).", "Our DFT code, r²SCAN single point with band energies (14 atoms, 64 k-points, bands at 4 k-points): 15 s on 4 vCPUs (AMD EPYC).", "Our DFT code, r²SCAN DFPT Γ-point phonons, permittivity and Born charges with their ground state (14 atoms, 48 k-points, further k-points of its own for the field's response): 59 s on 16 vCPUs (AMD EPYC).", "Our DFT code, r²SCAN DFPT Γ-point phonons with their ground state (14 atoms, 192 k-points): 82 s on 16 vCPUs (AMD EPYC).", "pydefect, finite-size charge corrections, 25 runs: 4 to 40 s each on 4 vCPUs (AMD EPYC), summing to 4.3 min.", "Its runs, timed or not, include those on the perfect crystal, and any on an element, but not those behind its hull of competing phases."]}}